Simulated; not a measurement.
{"formula": "Mg2RhIn2", "space_group": "I4_1/amd", "property": "orbital make-up of the electronic states", "method": {"name": "r²SCAN, with Löwdin's projections of the states", "program": "our DFT code", "known_error": "In our tests on 61 crystals, our DFT code and VASP agreed within 0.05 eV on a centre and 1 point on a share nine times in ten, but another choice of orbitals often changes a share by 10 to 60% of itself, and typically moves a centre by 0.1 eV, or by 0.3 for an early metal's d and 0.7 for a metal's p."}, "notes": ["Our DFT code projects the states on free atoms' orbitals, made orthogonal by Löwdin's method, and our own script averages over energy, so counts and shares are approximate.", "A shell's centre is the mean energy of the middle 80% of its filled states, over all its element's atoms, and its marks are the means around their 10% and 90% points. Its count includes its share of the bonds, so a formally empty shell has one too.", "Energies are from the Fermi level, and states are counted down to −12 eV, or −17 for In 5s and In 5p. A shell may have gaps between its marks, so its centre is a mean and needn't be a level. Weight in a distant band can pull a mark far out, and the centre too.", "Densities of states are of both spins, and are converged to about 5%, except beside narrow peaks and in dips. Those at the Fermi level are averaged over about 0.1 eV, so beside a steep edge they take in its tail.", "The rest of the states lies in shells that aren't named, such as most elements' outer s, or in no orbital, as between the atoms. Most metals' empty p shells aren't projected on, so their neighbours' counts and shares take in part of that weight.", "These states are calculated without spin–orbit coupling, which would split In 5p."], "structure": {"origin_choice": 2, "cell": {"a": 4.534, "c": 20.536}, "sites": [["Mg", "8e", 0, 0.25, 0.1934], ["Rh", "4a", 0, 0.75, 0.125], ["In", "8e", 0, 0.25, 0.0511]], "relaxed_in": "r²SCAN", "starting_structure": "a calculated one from the Alexandria database"}, "values": {"filled_shells": {"Rh 4d": {"electrons_per_atom": 8.8, "centre_eV": -2.25, "lower_mark_eV": -3.6, "upper_mark_eV": -1.0}, "In 5s": {"electrons_per_atom": 1.3, "centre_eV": -5.81, "lower_mark_eV": -8.2, "upper_mark_eV": -1.8}, "In 5p": {"electrons_per_atom": 2.5, "centre_eV": -2.99, "lower_mark_eV": -6.3, "upper_mark_eV": -0.6}}, "states_at_the_fermi_level_per_eV_per_atom": 0.42, "mean_states_per_eV_per_atom_in_ranges_from_the_fermi_level": {"−1.5 to 0 eV": 0.48, "−0.3 to 0 eV": 0.4, "0 to 0.3 eV": 0.41, "0 to 1.5 eV": 0.37}, "shares_at_the_fermi_level_percent": {"In 5p": 48, "Rh 4d": 27, "In 5s": 7, "the rest": 18}, "states_at_the_fermi_level_per_eV_per_atom_of_its_element": {"Rh 4d": 0.58, "In 5s": 0.073, "In 5p": 0.51}}, "ground_state": {"method": "r²SCAN", "program": "our DFT code", "energy_above_hull_meV_per_atom": 91, "magnetic_order": "none"}, "notes_on_the_results": {"notes": ["Within 1.5 eV of the Fermi level the density of states, per eV and atom and averaged over about 0.1 eV, is highest (0.63) at −1.05 eV. Within 1.5 eV of the Fermi level it is lowest (0.33) at +1.25 eV."]}, "run_times": {"this_property": ["Our DFT code, r²SCAN single point with density of states (10 atoms, 8×8×8 k-mesh, 15×15×15 k-mesh for the density of states): 49 s on 16 vCPUs (Intel Xeon)."]}}